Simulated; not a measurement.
{"formula": "GaTe", "space_group": "C2/m", "property": "the phonon spectrum, its stability, and the vibrational entropy and zero-point energy", "method": {"name": "harmonic phonons, starting from the crystal as relaxed in r²SCAN+rVV10", "program": "dft", "settings": {"functional": "PBEsol"}, "run_in": "PBEsol", "as_run": ["The crystal was first relaxed again in that method, from 30.45 to 29.87 Å³ per atom. That method has no dispersion forces, so the low modes that move whole layers, chains or molecules are unsure.", "The LO–TO splitting is from Born charges and ε∞ found by perturbation theory with PBEsol."], "by_quantity": ["standard entropy: PBEsol, harmonic, at 298 K, on the crystal relaxed again in that", "heat capacity: PBEsol, harmonic, at constant volume, at 298 K, on the crystal relaxed again in that", "highest phonon at Γ without LO–TO splitting: PBEsol, harmonic, on the crystal relaxed again in that"], "in_general": "Force constants come from frozen waves, after relaxing the crystal again if the functional is another, and the LO–TO splitting from Born charges. Anharmonicity is left out, so a structure that heat keeps stable can have imaginary modes. Soft modes depend strongly on the cell, and therefore on the functional. Nine in ten simple crystals' entropies lie within 6% of measured ones (76 tests; CRC Handbook; Robie and Hemingway, 1995). The DFT code gives the forces and Born charges. Our own scripts find the force constants and frequencies at the calculated wavevectors. phonopy interpolates between them, and the scripts sum over its modes."}, "notes": ["Dispersion: every mode's frequency in cm⁻¹ along three lines from Γ, in the reciprocal axes of the conventional cell, up to the wave that doubles the primitive cell. A point with * is interpolated. At ζ = 0 the modes have the field of a long wave along that line. On a superlattice under 10 Å across, a low mode with * can be off by half or more, as one was in HfVGe."], "caution": "Some of these results are doubtful; see the notes after them.", "values": {"has_no_imaginary_phonon_by_PBEsol": true, "lowest_optical_phonon_at_Γ_(negative_if_imaginary)_by_PBEsol_in_cm⁻¹": 38, "highest_phonon_at_Γ_without_the_LO_shift_by_PBEsol_in_cm⁻¹": 278, "lowest_phonon_among_the_waves_that_double_the_cell_(negative_if_imaginary)_by_PBEsol_in_cm⁻¹": 10, "most_imaginary_phonon_(negative_or_0_if_there_is_none)_by_PBEsol_in_cm⁻¹": 0, "top_of_the_phonon_spectrum_by_PBEsol_in_cm⁻¹": 278, "mean_phonon_frequency_by_PBEsol_in_cm⁻¹": 130, "ratio_of_the_lowest_phonon_gap's_upper_edge_to_its_lower_(1_if_there_is_no_gap)_by_PBEsol": 1.09, "zero-point_energy_by_PBEsol_in_meV_per_atom": 24.2, "vibrational_entropy_at_298_K_by_PBEsol_in_J/(K·mol_of_atoms)": 41.6, "harmonic_heat_capacity_at_298_K_by_PBEsol_in_J/(K·mol_of_atoms)": 23.9}, "structure": {"cell": {"a": 17.595, "b": 4.084, "c": 10.542, "beta": 105.27}, "sites": [["Ga", "4i", 0.0629, 0, 0.0825], ["Ga", "4i", 0.2604, 0, 0.6987], ["Ga", "4i", 0.3623, 0, 0.5829], ["Te", "4i", 0.0409, 0, 0.3254], ["Te", "4i", 0.3395, 0, 0.3248], ["Te", "4i", 0.345, 0, 0.9481]], "relaxed_in": "r²SCAN+rVV10", "starting_structure": "a measured one from the Crystallography Open Database"}, "notes_on_the_results": {"notes": ["Harmonic phonons with PBEsol, by frozen waves at 6 distinct wavevectors, interpolated by phonopy from a superlattice that is at least 8 Å across. The crystal was first relaxed again in that method, from 30.45 to 29.87 Å³ per atom. That method has no dispersion forces, so the low modes that move whole layers, chains or molecules are unsure. The LO–TO splitting is from Born charges and ε∞ found by perturbation theory with PBEsol.", "Structure in PBEsol: {\"group\": \"C2/m\", \"cell\": {\"a\": 17.36, \"b\": 4.081, \"c\": 10.444, \"beta\": 104.29}, \"sites\": [[\"Ga\", \"4i\", 0.0632, 0, 0.0831], [\"Ga\", \"4i\", 0.2589, 0, 0.6993], [\"Ga\", \"4i\", 0.3624, 0, 0.5806], [\"Te\", \"4i\", 0.04, 0, 0.3282], [\"Te\", \"4i\", 0.3421, 0, 0.3212], [\"Te\", \"4i\", 0.3433, 0, 0.949]]} Neighbours: Ga1 has 1 Ga at 2.44 Å and 3 Te (2 at 2.68 and 1 at 2.69 Å) [GaTe₃, with angles of 99 and 111°]. Ga2 has 1 Ga at 2.42 Å and 3 Te at 2.66 Å [GaTe₃, with angles of 100 and 106°]. Ga3 has 1 Ga at 2.42 Å and 3 Te (1 at 2.64 and 2 at 2.67 Å) [GaTe₃, with angles of 100 and 106°]. Te1 has 3 Ga (2 at 2.67 and 1 at 2.69 Å). Te2 has 3 Ga (1 at 2.64 and 2 at 2.66 Å). Te3 has 3 Ga (1 at 2.66 and 2 at 2.68 Å).", "Stability: no mode is imaginary at the wavevectors that were calculated, and the interpolation finds none between them, though it can miss a weak instability to a uniform strain.", "At Γ the optical modes are at 38, 40, 40, 49, 49, 53, 61, 63, 64, 70, 86, 87, 105, 110, 110, 138, 149, 157, 163, 165, 167, 169, 173, 174, 177, 193, 202, 205, 207, 210, 259, 270 and 278 cm⁻¹. That is without the field of a longitudinal wave, which raises no mode above the highest. No mode elsewhere is higher.", "On the zone's boundary, where a wave doubles the cell, the lowest mode at each point is 10 cm⁻¹ at q = (0, 0, 1/2), 15 cm⁻¹ at q = (1, 0, 0), 19 cm⁻¹ at q = (1, 0, 1/2), 41 cm⁻¹ at q = (1/2, 1/2, 0) and 44 cm⁻¹ at q = (1/2, 1/2, 1/2). The softest has 71% of its kinetic energy on Te and 29% on Ga. Here q is in the reciprocal axes of the conventional cell.", "Branches, with each element's share of their kinetic energy: 15 from 0 to 94 cm⁻¹ (65% Te, 35% Ga); 3 from 102 to 120 cm⁻¹ (94% Te); 15 from 134 to 211 cm⁻¹ (65% Ga, 35% Te); 1 from 257 to 259 cm⁻¹ (97% Ga); 2 from 268 to 278 cm⁻¹ (94% Ga). The widest gap between them spans 46 cm⁻¹. The lowest gap runs from 94 to 102 cm⁻¹, and the frequency of its upper edge is 1.09 times that of its lower edge.", "The mean frequency is 130 cm⁻¹. By element it is 157 for Ga and 102 for Te. At 298 K the root-mean-square displacement along one axis, averaged over all directions, is 0.132 Å for Ga and 0.129 Å for Te. The displacements are rough, since they rest on long waves that slide layers, chains or molecules past one another.", "The zero-point energy is 24.2 meV per atom, and the vibrational free energy, with it, is −48 meV per atom at 298 K, −208 at 600 K and −480 at 1000 K. At 298 K the entropy is 41.6 and the heat capacity at constant volume 23.9 J/(K·mol of atoms), which is 96% of 3R. These leave out anharmonicity and thermal expansion.", "Along (ζ, 0, 0), ζ = 0: 0 (×3), 38, 40, 40, 49, 49, 53, 61, 63, 64, 70, 86, 87, 105, 110 (×2), 143, 149, 157, 163, 165, 167, 169, 173, 174, 177, 198, 203, 205, 207, 210, 259, 270, 278; ζ = 1/2*: 12, 18, 23, 31, 38, 46, 51, 52, 53, 60, 61, 64, 69, 84, 86, 105, 106, 114, 143, 149, 156, 162, 164, 166, 169, 174, 174, 179, 199, 203, 204, 207, 209, 259, 270, 277; ζ = 1: 15, 24, 29, 34, 42, 44, 51, 53, 55, 60, 60, 63, 67, 83, 84, 104, 105, 115, 143, 149, 156, 161, 163, 165, 169, 174, 175, 181, 200, 202, 203, 207, 208, 259, 271, 276.", "Along (0, ζ, 0), ζ = 0: 0 (×3), 38, 40, 40, 49, 49, 53, 61, 63, 64, 70, 86, 87, 105, 110, 110, 138, 149, 157, 163, 165, 167, 169, 174, 177, 193, 194, 202, 205, 207, 210, 259, 270, 278; ζ = 1/2*: 45, 46, 47, 50, 53, 57, 61, 65, 68, 75, 77, 81, 85, 91, 92, 112, 116, 120, 136, 149, 149, 170, 171, 172, 173, 176, 177, 188, 189, 192, 195, 200, 201, 257, 270, 271; ζ = 1: 15, 24, 29, 34, 42, 44, 51, 53, 55, 60, 60, 63, 67, 83, 84, 104, 105, 115, 143, 149, 156, 161, 163, 165, 169, 174, 175, 181, 200, 202, 203, 207, 208, 259, 271, 276.", "Along (0, 0, ζ), ζ = 0: 0 (×3), 38, 40, 40, 49, 49, 53, 61, 63, 64, 70, 86, 87, 105, 110 (×2), 144, 149, 160, 163, 165, 167, 169, 173, 174, 177, 198, 205, 205, 207, 211, 259, 270, 278; ζ = 1/4*: 8, 12, 25, 29, 36, 43, 51, 52, 53, 61, 64, 65, 68, 85, 86, 105, 106, 113, 144, 150, 157, 162, 165, 167, 169, 173, 174, 180, 198, 204, 206, 207, 211, 259, 270, 277; ζ = 1/2: 10, 20, 24, 30, 39, 42, 52, 53, 57, 60, 61, 65, 67, 85, 85, 104, 105, 115, 144, 151, 155, 162, 165, 167, 169, 173, 174, 181, 198, 204, 206, 207, 211, 259, 271, 276."], "on_the_method": {"caveats": ["Harmonic phonons with PBEsol, by frozen waves at 6 distinct wavevectors, interpolated by phonopy from a superlattice that is at least 8 Å across. The crystal was first relaxed again in that method, from 30.45 to 29.87 Å³ per atom. That method has no dispersion forces, so the low modes that move whole layers, chains or molecules are unsure."]}}, "run_times": {"this_calculation": ["PBEsol single point, 2 runs (12 atoms): 8 s (36 k-points) and 34 s (192 k-points) on 4 vCPUs (Intel Xeon).", "PBEsol single point, 96 runs: from 21 s (12 atoms, 192 k-points) to 3.6 min (24 atoms, 96 k-points) on 16 vCPUs (Intel Xeon), summing to 2.3 h.", "PBEsol relaxation (12 atoms, 36 k-points, 7 steps): 69 s on 4 vCPUs (Intel Xeon).", "PBEsol relaxation (12 atoms, 120 k-points, 4 steps): 24 s on 16 vCPUs (Intel Xeon).", "PBEsol single point with band energies (12 atoms, 60 k-points, bands at 139 k-points): 25 s on 16 vCPUs (Intel Xeon).", "PBEsol single point with band energies, 2 runs (12 atoms, 60 k-points): 18 s (bands at 15 k-points) and 38 s (bands at 63 k-points) on 4 vCPUs (Intel Xeon).", "PBEsol DFPT permittivity and Born charges with their ground state (12 atoms, 60 k-points, 336-point k-mesh for the field's response in a reduced basis): 6.7 min on 16 vCPUs (Intel Xeon).", "PBEsol DFPT permittivity and Born charges with their ground state (12 atoms, 288 k-points, 3,200-point k-mesh for the field's response in a reduced basis): 12 min on 32 vCPUs (AMD EPYC).", "phonopy, phonon spectrum and thermal properties from given force constants (12 atoms): 10 s on 4 vCPUs (Intel Xeon).", "phonopy, phonon dispersion from given force constants (12 atoms): 2 s on 4 vCPUs (Intel Xeon).", "Together these used 45 vCPU-hours."]}}